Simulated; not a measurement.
{"material": "amorphous CaHfO₃ on 4H-SiC", "family": "amorphous insulators on GaN and silicon carbide", "design": {"channel": "4H-SiC", "host": "Ca", "guest": "Hf", "share": 0.5, "nitrogen": 0}, "what": "one periodic stack of amorphous CaHfO₃ and 4H-SiC(0001), with two interfaces", "formula": "Ca19Hf19C120H24O69Si120", "method": "Quenched from the melt with the learned potential PET-MAD, and partly relaxed in r²SCAN with the channel's inner planes held. The barriers use this stack's line-up, HSE06 edges for the channel, and dielectric-dependent PBE0 edges for the vibrating glass. The channel is two mirrored halves, whose backs are capped with hydrogen and face each other across a gap.", "check_against_measurements": {"summary": "Barriers for holes were compared with 18 photoemission values from three groups, mostly of simple oxides on GaN. A change of insulator within one group's values was 0.63 eV off, against 1.03 eV for predicting no change, but among the metal oxides alone it was hardly better than predicting no change. Barriers for electrons failed the same check (1.6 eV off, no better than no change), and oxynitrides, the interface's own dipole and the other properties are unchecked.", "properties": {"barrier for holes": {"bar": "missed, with an error in a change of 0.63 eV, where 0.5 was allowed and predicting no change gives 1.03", "least_change_taken_as_resolved": "0.65 eV"}}, "failed": {"barrier for electrons": "an error in a change of 1.63 eV, against a bar of 0.50 and 1.60 for predicting no change"}}, "known_limit": "Against 12 measured cases on GaN and SiC, ten of this method's conduction edges were within about 0.8 eV, as often high as low. MgO's was about 3 eV too low, and that of an oxide of Al and Ti 1.5 eV too high. So a change in the barrier for electrons between insulators was no better than predicting none.", "caveats": ["By our own rule, a cell is partly crystallised if its cations' strongest Bragg peak is over half a perfect crystal's. Glassy ones have 0.15 to 0.4 of it, and some lie between.", "The hybrid's gaps of these glasses can miss those of real films by about 2 eV either way. Silica's is 9.9 eV against a measured 8.9 (Afanas'ev and Stesmans, 2000), and MgO's barriers on GaN are 2.3 eV for holes and 0.1 for electrons, against a measured 1.2 and 2.8 (Supardan and colleagues, 2019)."], "against_photoemission": "This very pair wasn't compared. In the check's Al₂Hf₂O₇ on 4H-SiC, the insulator's conduction edge over the channel's valence edge is 0.24 eV below one group's measured value, and the barrier for holes is 1.01 eV above one group's measured value. In the check's HfO₂ on 4H-SiC, the insulator's conduction edge over the channel's valence edge is 0.23 eV above one group's measured value, and the barrier for holes is 0.57 eV above one group's measured value. This design may miss by another amount.", "quench_ps": 13.8, "partly_crystallised": false, "strongest_bragg_peak_of_the_cations": 0.303, "barriers_ev": {"electrons": 0.581, "holes": 2.227}, "r2scan_gap_at_one_k_point_ev": 1.323, "largest_force_left_ev_angstrom": 0.078, "structure_from_learned_potential": {"lattice_angstrom": [[9.228, 5.328, 0.0], [-9.228, 5.328, 0.0], [0.0, 0.0, 45.145]], "sites_fractional": [["Si", 0.9974, 0.5035, 0.6084], ["Si", 0.1681, 0.8314, 0.6069], ["Si", 0.9948, 0.9933, 0.6074], ["Si", 0.163, 0.3322, 0.6096], ["Si", 0.3324, 0.6645, 0.6079], ["Si", 0.3281, 0.1675, 0.6094], ["Si", 0.5062, 0.5033, 0.607], ["Si", 0.6648, 0.8407, 0.6071], ["Si", 0.4969, 0.9971, 0.6085], ["Si", 0.6608, 0.3251, 0.6045], ["Si", 0.8346, 0.667, 0.6061], ["Si", 0.8372, 0.1708, 0.6068], ["C", 0.1669, 0.6651, 0.5932], ["C", 0.3334, 0.0022, 0.5945], ["C", 0.1619, 0.165, 0.5944], ["C", 0.3342, 0.498, 0.5948], ["C", 0.4959, 0.8324, 0.5933], ["C", 0.4964, 0.3321, 0.5931], ["C", 0.6694, 0.6727, 0.5936], ["C", 0.8333, 0.0019, 0.5929], ["C", 0.6648, 0.1609, 0.593], ["C", 0.8286, 0.4974, 0.5929], ["C", 0.0009, 0.8307, 0.5929], ["C", 0.0015, 0.3381, 0.5939], ["Si", 0.1668, 0.6662, 0.5515], ["Si", 0.3336, 0.0007, 0.552], ["Si", 0.1658, 0.1666, 0.5521], ["Si", 0.3331, 0.4993, 0.552], ["Si", 0.499, 0.8333, 0.5514], ["Si", 0.4986, 0.3329, 0.5513], ["Si", 0.6672, 0.668, 0.5514], ["Si", 0.8335, 0.0005, 0.5513], ["Si", 0.6661, 0.1649, 0.5511], ["Si", 0.8328, 0.4997, 0.5511], ["Si", 0.0003, 0.8329, 0.5511], ["Si", 0.0007, 0.3344, 0.5518], ["C", 0.1667, 0.5, 0.5374], ["C", 0.3333, 0.8333, 0.5374], ["C", 0.1667, 1.0, 0.5374], ["C", 0.3333, 0.3333, 0.5374], ["C", 0.5, 0.6667, 0.5374], ["C", 0.5, 0.1667, 0.5374], ["C", 0.6667, 0.5, 0.5374], ["C", 0.8333, 0.8333, 0.5374], ["C", 0.6667, 1.0, 0.5374], ["C", 0.8333, 0.3333, 0.5374], ["C", 0.0, 0.6667, 0.5374], ["C", 0.0, 0.1667, 0.5374], ["Si", 0.1667, 0.5, 0.4955], ["Si", 0.3333, 0.8333, 0.4955], ["Si", 0.1667, 1.0, 0.4955], ["Si", 0.3333, 0.3333, 0.4955], ["Si", 0.5, 0.6667, 0.4955], ["Si", 0.5, 0.1667, 0.4955], ["Si", 0.6667, 0.5, 0.4955], ["Si", 0.8333, 0.8333, 0.4955], ["Si", 0.6667, 1.0, 0.4955], ["Si", 0.8333, 0.3333, 0.4955], ["Si", 0.0, 0.6667, 0.4955], ["Si", 0.0, 0.1667, 0.4955], ["C", 0.1667, 0.6667, 0.4815], ["C", 0.3333, 0.0, 0.4815], ["C", 0.1667, 0.1667, 0.4815], ["C", 0.3333, 0.5, 0.4815], ["C", 0.5, 0.8333, 0.4815], ["C", 0.5, 0.3333, 0.4815], ["C", 0.6667, 0.6667, 0.4815], ["C", 0.8333, 0.0, 0.4815], ["C", 0.6667, 0.1667, 0.4815], ["C", 0.8333, 0.5, 0.4815], ["C", 0.0, 0.8333, 0.4815], ["C", 0.0, 0.3333, 0.4815], ["Si", 0.1667, 0.6667, 0.4397], ["Si", 0.3333, 0.0, 0.4397], ["Si", 0.1667, 0.1667, 0.4397], ["Si", 0.3333, 0.5, 0.4397], ["Si", 0.5, 0.8333, 0.4397], ["Si", 0.5, 0.3333, 0.4397], ["Si", 0.6667, 0.6667, 0.4397], ["Si", 0.8333, 0.0, 0.4397], ["Si", 0.6667, 0.1667, 0.4397], ["Si", 0.8333, 0.5, 0.4397], ["Si", 0.0, 0.8333, 0.4397], ["Si", 0.0, 0.3333, 0.4397], ["C", 1.0, 0.5, 0.4259], ["C", 0.1667, 0.8333, 0.4259], ["C", 0.0, 0.0, 0.4259], ["C", 0.1667, 0.3333, 0.4259], ["C", 0.3333, 0.6667, 0.4259], ["C", 0.3333, 0.1667, 0.4259], ["C", 0.5, 0.5, 0.4259], ["C", 0.6667, 0.8333, 0.4259], ["C", 0.5, 1.0, 0.4259], ["C", 0.6667, 0.3333, 0.4259], ["C", 0.8333, 0.6667, 0.4259], ["C", 0.8333, 0.1667, 0.4259], ["Si", 1.0, 0.5, 0.3839], ["Si", 0.1667, 0.8333, 0.3839], ["Si", 0.0, 0.0, 0.3839], ["Si", 0.1667, 0.3333, 0.3839], ["Si", 0.3333, 0.6667, 0.3839], ["Si", 0.3333, 0.1667, 0.3839], ["Si", 0.5, 0.5, 0.3839], ["Si", 0.6667, 0.8333, 0.3839], ["Si", 0.5, 1.0, 0.3839], ["Si", 0.6667, 0.3333, 0.3839], ["Si", 0.8333, 0.6667, 0.3839], ["Si", 0.8333, 0.1667, 0.3839], ["C", 0.1667, 0.6667, 0.37], ["C", 0.3333, 0.0, 0.37], ["C", 0.1667, 0.1667, 0.37], ["C", 0.3333, 0.5, 0.37], ["C", 0.5, 0.8333, 0.37], ["C", 0.5, 0.3333, 0.37], ["C", 0.6667, 0.6667, 0.37], ["C", 0.8333, 0.0, 0.37], ["C", 0.6667, 0.1667, 0.37], ["C", 0.8333, 0.5, 0.37], ["C", 0.0, 0.8333, 0.37], ["C", 0.0, 0.3333, 0.37], ["H", 0.1667, 0.6667, 0.3463], ["H", 0.3333, 0.0, 0.3463], ["H", 0.1667, 0.1667, 0.3463], ["H", 0.3333, 0.5, 0.3463], ["H", 0.5, 0.8333, 0.3463], ["H", 0.5, 0.3333, 0.3463], ["H", 0.6667, 0.6667, 0.3463], ["H", 0.8333, 0.0, 0.3463], ["H", 0.6667, 0.1667, 0.3463], ["H", 0.8333, 0.5, 0.3463], ["H", 0.0, 0.8333, 0.3463], ["H", 0.0, 0.3333, 0.3463], ["Si", 0.0068, 0.5094, 0.9973], ["Si", 0.1706, 0.8336, 0.0001], ["Si", 0.0051, 0.0073, 0.9989], ["Si", 0.1682, 0.3352, 0.0016], ["Si", 0.3364, 0.6639, 0.0012], ["Si", 0.3303, 0.1689, 0.9983], ["Si", 0.5031, 0.4962, 0.0017], ["Si", 0.6604, 0.8233, 0.998], ["Si", 0.5006, 0.9991, 0.9988], ["Si", 0.6697, 0.3349, 0.9992], ["Si", 0.8363, 0.6699, 0.9984], ["Si", 0.834, 0.1682, 0.008], ["C", 0.1708, 0.6677, 0.0143], ["C", 0.3355, 0.0032, 0.0128], ["C", 0.1673, 0.1686, 0.0147], ["C", 0.3358, 0.4991, 0.0149], ["C", 0.5016, 0.8333, 0.0135], ["C", 0.5004, 0.329, 0.0139], ["C", 0.6691, 0.6665, 0.0141], ["C", 0.8312, 0.9971, 0.0119], ["C", 0.6664, 0.1664, 0.0142], ["C", 0.8372, 0.5026, 0.0128], ["C", 0.0034, 0.8381, 0.0128], ["C", 0.0006, 0.3377, 0.0136], ["Si", 0.167, 0.6669, 0.0558], ["Si", 0.3336, 0.0007, 0.0551], ["Si", 0.1675, 0.1666, 0.056], ["Si", 0.3341, 0.5, 0.0563], ["Si", 0.5, 0.833, 0.0555], ["Si", 0.4998, 0.3323, 0.0556], ["Si", 0.6671, 0.6666, 0.0556], ["Si", 0.8326, 0.9981, 0.0559], ["Si", 0.6658, 0.1667, 0.0565], ["Si", 0.8342, 0.5011, 0.0549], ["Si", 0.0008, 0.8342, 0.0551], ["Si", 0.0004, 0.3353, 0.0564], ["C", 0.1667, 0.5, 0.0696], ["C", 0.3333, 0.8333, 0.0696], ["C", 0.1667, 1.0, 0.0696], ["C", 0.3333, 0.3333, 0.0696], ["C", 0.5, 0.6667, 0.0696], ["C", 0.5, 0.1667, 0.0696], ["C", 0.6667, 0.5, 0.0696], ["C", 0.8333, 0.8333, 0.0696], ["C", 0.6667, 1.0, 0.0696], ["C", 0.8333, 0.3333, 0.0696], ["C", 0.0, 0.6667, 0.0696], ["C", 0.0, 0.1667, 0.0696], ["Si", 0.1667, 0.5, 0.1115], ["Si", 0.3333, 0.8333, 0.1115], ["Si", 0.1667, 1.0, 0.1115], ["Si", 0.3333, 0.3333, 0.1115], ["Si", 0.5, 0.6667, 0.1115], ["Si", 0.5, 0.1667, 0.1115], ["Si", 0.6667, 0.5, 0.1115], ["Si", 0.8333, 0.8333, 0.1115], ["Si", 0.6667, 1.0, 0.1115], ["Si", 0.8333, 0.3333, 0.1115], ["Si", 0.0, 0.6667, 0.1115], ["Si", 0.0, 0.1667, 0.1115], ["C", 0.1667, 0.6667, 0.1255], ["C", 0.3333, 0.0, 0.1255], ["C", 0.1667, 0.1667, 0.1255], ["C", 0.3333, 0.5, 0.1255], ["C", 0.5, 0.8333, 0.1255], ["C", 0.5, 0.3333, 0.1255], ["C", 0.6667, 0.6667, 0.1255], ["C", 0.8333, 0.0, 0.1255], ["C", 0.6667, 0.1667, 0.1255], ["C", 0.8333, 0.5, 0.1255], ["C", 0.0, 0.8333, 0.1255], ["C", 0.0, 0.3333, 0.1255], ["Si", 0.1667, 0.6667, 0.1673], ["Si", 0.3333, 0.0, 0.1673], ["Si", 0.1667, 0.1667, 0.1673], ["Si", 0.3333, 0.5, 0.1673], ["Si", 0.5, 0.8333, 0.1673], ["Si", 0.5, 0.3333, 0.1673], ["Si", 0.6667, 0.6667, 0.1673], ["Si", 0.8333, 0.0, 0.1673], ["Si", 0.6667, 0.1667, 0.1673], ["Si", 0.8333, 0.5, 0.1673], ["Si", 0.0, 0.8333, 0.1673], ["Si", 0.0, 0.3333, 0.1673], ["C", 1.0, 0.5, 0.1811], ["C", 0.1667, 0.8333, 0.1811], ["C", 0.0, 0.0, 0.1811], ["C", 0.1667, 0.3333, 0.1811], ["C", 0.3333, 0.6667, 0.1811], ["C", 0.3333, 0.1667, 0.1811], ["C", 0.5, 0.5, 0.1811], ["C", 0.6667, 0.8333, 0.1811], ["C", 0.5, 1.0, 0.1811], ["C", 0.6667, 0.3333, 0.1811], ["C", 0.8333, 0.6667, 0.1811], ["C", 0.8333, 0.1667, 0.1811], ["Si", 1.0, 0.5, 0.2231], ["Si", 0.1667, 0.8333, 0.2231], ["Si", 0.0, 0.0, 0.2231], ["Si", 0.1667, 0.3333, 0.2231], ["Si", 0.3333, 0.6667, 0.2231], ["Si", 0.3333, 0.1667, 0.2231], ["Si", 0.5, 0.5, 0.2231], ["Si", 0.6667, 0.8333, 0.2231], ["Si", 0.5, 1.0, 0.2231], ["Si", 0.6667, 0.3333, 0.2231], ["Si", 0.8333, 0.6667, 0.2231], ["Si", 0.8333, 0.1667, 0.2231], ["C", 0.1667, 0.6667, 0.2371], ["C", 0.3333, 0.0, 0.2371], ["C", 0.1667, 0.1667, 0.2371], ["C", 0.3333, 0.5, 0.2371], ["C", 0.5, 0.8333, 0.2371], ["C", 0.5, 0.3333, 0.2371], ["C", 0.6667, 0.6667, 0.2371], ["C", 0.8333, 0.0, 0.2371], ["C", 0.6667, 0.1667, 0.2371], ["C", 0.8333, 0.5, 0.2371], ["C", 0.0, 0.8333, 0.2371], ["C", 0.0, 0.3333, 0.2371], ["H", 0.1667, 0.6667, 0.2608], ["H", 0.3333, 0.0, 0.2608], ["H", 0.1667, 0.1667, 0.2608], ["H", 0.3333, 0.5, 0.2608], ["H", 0.5, 0.8333, 0.2608], ["H", 0.5, 0.3333, 0.2608], ["H", 0.6667, 0.6667, 0.2608], ["H", 0.8333, 0.0, 0.2608], ["H", 0.6667, 0.1667, 0.2608], ["H", 0.8333, 0.5, 0.2608], ["H", 0.0, 0.8333, 0.2608], ["H", 0.0, 0.3333, 0.2608], ["O", 0.0297, 0.5312, 0.9617], ["Hf", 0.0286, 0.7191, 0.6761], ["O", 0.6423, 0.7993, 0.9618], ["O", 0.4704, 0.8661, 0.8484], ["O", 0.5326, 0.9124, 0.7017], ["O", 0.3037, 0.8956, 0.9115], ["O", 0.3437, 0.6548, 0.9644], ["Hf", 0.9271, 0.0947, 0.8772], ["Ca", 0.822, 0.7473, 0.8715], ["O", 0.6445, 0.3043, 0.641], ["Hf", 0.5388, 0.7446, 0.8682], ["Hf", 0.1056, 0.2712, 0.7488], ["Ca", 0.4835, 0.4006, 0.8735], ["O", 0.013, 0.0319, 0.9629], ["O", 0.5997, 0.0964, 0.8964], ["O", 0.4396, 0.7442, 0.9113], ["O", 0.3084, 0.3918, 0.7658], ["O", 0.6961, 0.203, 0.7905], ["O", 0.8427, 0.18, 0.643], ["O", 0.8353, 0.661, 0.6439], ["O", 0.7428, 0.9175, 0.8888], ["Ca", 0.2724, 0.3759, 0.8148], ["O", 0.4138, 0.8798, 0.7604], ["Hf", 0.8469, 0.9118, 0.7348], ["O", 0.3115, 0.1742, 0.9617], ["O", 0.1827, 0.8614, 0.855], ["O", 0.0444, 0.2464, 0.7923], ["Hf", 0.411, 0.9853, 0.8735], ["Ca", 0.7853, 0.8075, 0.6716], ["O", 0.8449, 0.5306, 0.6934], ["Ca", 0.7182, 0.1709, 0.7421], ["O", 0.2415, 0.1238, 0.8156], ["Hf", 0.4298, 0.3546, 0.7368], ["O", 0.8577, 0.4911, 0.8497], ["O", 0.1541, 0.2483, 0.8591], ["O", 0.1313, 0.6324, 0.6942], ["O", 0.6559, 0.3711, 0.8989], ["Ca", 0.0212, 0.8578, 0.9348], ["Hf", 0.6313, 0.6265, 0.7963], ["Ca", 0.7941, 0.6052, 0.7352], ["Ca", 0.4914, 0.1767, 0.9324], ["O", 0.4978, 0.9916, 0.646], ["O", 0.116, 0.5024, 0.8456], ["O", 0.9616, 0.9662, 0.8478], ["O", 0.3689, 0.6425, 0.7088], ["O", 0.8432, 0.6785, 0.9628], ["O", 0.2405, 0.2945, 0.7115], ["O", 0.7134, 0.9605, 0.7564], ["Hf", 0.1617, 0.2118, 0.9347], ["O", 0.607, 0.4706, 0.7641], ["O", 0.5212, 0.4456, 0.8218], ["Ca", 0.2547, 0.9423, 0.7431], ["O", 0.5054, 0.4898, 0.966], ["O", 0.9766, 0.9653, 0.6429], ["O", 0.3784, 0.5422, 0.8607], ["Ca", 0.6395, 0.9627, 0.9297], ["Hf", 0.2406, 0.7173, 0.9348], ["Ca", 0.4506, 0.1331, 0.6791], ["Hf", 0.4918, 0.6071, 0.9345], ["O", 0.661, 0.8634, 0.643], ["O", 0.8317, 0.774, 0.7747], ["O", 0.1583, 0.3313, 0.6461], ["O", 0.0673, 0.0405, 0.9027], ["Hf", 0.5051, 0.7784, 0.7394], ["O", 0.9856, 0.5192, 0.6437], ["O", 0.6702, 0.3237, 0.9638], ["Hf", 0.1831, 0.4296, 0.8806], ["O", 0.5063, 0.6917, 0.7805], ["O", 0.3522, 0.1456, 0.8835], ["O", 0.6958, 0.2069, 0.693], ["O", 0.5371, 0.5164, 0.6434], ["O", 0.6683, 0.7269, 0.7209], ["Hf", 0.6929, 0.0429, 0.6719], ["O", 0.1773, 0.825, 0.964], ["O", 0.1347, 0.576, 0.9013], ["O", 0.8524, 0.2098, 0.8561], ["Ca", 0.5101, 0.2492, 0.7984], ["O", 0.1705, 0.8216, 0.643], ["Hf", 0.7107, 0.2785, 0.8678], ["Ca", 0.8291, 0.5006, 0.9339], ["O", 0.5383, 0.1651, 0.8439], ["O", 0.9635, 0.3183, 0.7335], ["Ca", 0.9551, 0.383, 0.6838], ["O", 0.3221, 0.1732, 0.6455], ["Ca", 0.9171, 0.3392, 0.8116], ["Hf", 0.1802, 0.0612, 0.8564], ["O", 0.417, 0.174, 0.747], ["O", 0.2654, 0.915, 0.6954], ["Ca", 0.57, 0.9535, 0.8], ["O", 0.6101, 0.6277, 0.8989], ["O", 0.9571, 0.8159, 0.7071], ["O", 0.3204, 0.4101, 0.9148], ["O", 0.3385, 0.6637, 0.6445], ["Ca", 0.1167, 0.1319, 0.6734], ["Hf", 0.6811, 0.4664, 0.6653], ["Ca", 0.9957, 0.0128, 0.7985], ["O", 0.6673, 0.7409, 0.8357], ["Ca", 0.3531, 0.4788, 0.6741], ["O", 0.1576, 0.335, 0.9662], ["Hf", 0.0566, 0.6395, 0.8656], ["Hf", 0.3371, 0.7785, 0.6803], ["O", 0.0487, 0.0586, 0.7497], ["O", 0.536, 0.4034, 0.6974], ["O", 0.0248, 0.2586, 0.9087], ["O", 0.9588, 0.6863, 0.8986], ["O", 0.5113, 0.0061, 0.9632], ["O", 0.8456, 0.0196, 0.6969]]}, "structure_after_r2scan": {"lattice_angstrom": [[9.228, 5.328, 0.0], [-9.228, 5.328, 0.0], [0.0, 0.0, 45.145]], "sites_fractional": [["Si", 0.9976, 0.5038, 0.608], ["Si", 0.1682, 0.8316, 0.6067], ["Si", 0.9947, 0.9933, 0.6071], ["Si", 0.1631, 0.3319, 0.6093], ["Si", 0.3327, 0.6649, 0.6076], ["Si", 0.3286, 0.1673, 0.6089], ["Si", 0.5059, 0.5032, 0.6067], ["Si", 0.6649, 0.8407, 0.6066], ["Si", 0.4975, 0.9976, 0.6081], ["Si", 0.6614, 0.3258, 0.6044], ["Si", 0.8342, 0.6668, 0.6057], ["Si", 0.8376, 0.1711, 0.6064], ["C", 0.1672, 0.6655, 0.5931], ["C", 0.3336, 0.0021, 0.5943], ["C", 0.1622, 0.1648, 0.5943], ["C", 0.3342, 0.4982, 0.5947], ["C", 0.4961, 0.8325, 0.5931], ["C", 0.497, 0.3323, 0.593], ["C", 0.6691, 0.6726, 0.5935], ["C", 0.8336, 0.0022, 0.5927], ["C", 0.6653, 0.1619, 0.5928], ["C", 0.8287, 0.4975, 0.5927], ["C", 0.001, 0.8307, 0.5927], ["C", 0.0018, 0.3383, 0.5937], ["Si", 0.1669, 0.6661, 0.5515], ["Si", 0.3336, 0.0005, 0.5519], ["Si", 0.1657, 0.1664, 0.5521], ["Si", 0.3331, 0.4992, 0.552], ["Si", 0.4989, 0.8333, 0.5514], ["Si", 0.4986, 0.3328, 0.5513], ["Si", 0.6672, 0.6681, 0.5513], ["Si", 0.8336, 0.0006, 0.5512], ["Si", 0.6661, 0.165, 0.5511], ["Si", 0.8327, 0.4996, 0.5511], ["Si", 0.0003, 0.8328, 0.5511], ["Si", 0.0008, 0.3345, 0.5518], ["C", 0.1667, 0.5, 0.5374], ["C", 0.3333, 0.8333, 0.5374], ["C", 0.1667, 1.0, 0.5374], ["C", 0.3333, 0.3333, 0.5374], ["C", 0.5, 0.6667, 0.5374], ["C", 0.5, 0.1667, 0.5374], ["C", 0.6667, 0.5, 0.5374], ["C", 0.8333, 0.8333, 0.5374], ["C", 0.6667, 1.0, 0.5374], ["C", 0.8333, 0.3333, 0.5374], ["C", 0.0, 0.6667, 0.5374], ["C", 0.0, 0.1667, 0.5374], ["Si", 0.1667, 0.5, 0.4955], ["Si", 0.3333, 0.8333, 0.4955], ["Si", 0.1667, 1.0, 0.4955], ["Si", 0.3333, 0.3333, 0.4955], ["Si", 0.5, 0.6667, 0.4955], ["Si", 0.5, 0.1667, 0.4955], ["Si", 0.6667, 0.5, 0.4955], ["Si", 0.8333, 0.8333, 0.4955], ["Si", 0.6667, 1.0, 0.4955], ["Si", 0.8333, 0.3333, 0.4955], ["Si", 0.0, 0.6667, 0.4955], ["Si", 0.0, 0.1667, 0.4955], ["C", 0.1667, 0.6667, 0.4815], ["C", 0.3333, 0.0, 0.4815], ["C", 0.1667, 0.1667, 0.4815], ["C", 0.3333, 0.5, 0.4815], ["C", 0.5, 0.8333, 0.4815], ["C", 0.5, 0.3333, 0.4815], ["C", 0.6667, 0.6667, 0.4815], ["C", 0.8333, 0.0, 0.4815], ["C", 0.6667, 0.1667, 0.4815], ["C", 0.8333, 0.5, 0.4815], ["C", 0.0, 0.8333, 0.4815], ["C", 0.0, 0.3333, 0.4815], ["Si", 0.1667, 0.6667, 0.4397], ["Si", 0.3333, 0.0, 0.4397], ["Si", 0.1667, 0.1667, 0.4397], ["Si", 0.3333, 0.5, 0.4397], ["Si", 0.5, 0.8333, 0.4397], ["Si", 0.5, 0.3333, 0.4397], ["Si", 0.6667, 0.6667, 0.4397], ["Si", 0.8333, 0.0, 0.4397], ["Si", 0.6667, 0.1667, 0.4397], ["Si", 0.8333, 0.5, 0.4397], ["Si", 0.0, 0.8333, 0.4397], ["Si", 0.0, 0.3333, 0.4397], ["C", 1.0, 0.5, 0.4259], ["C", 0.1667, 0.8333, 0.4259], ["C", 0.0, 0.0, 0.4259], ["C", 0.1667, 0.3333, 0.4259], ["C", 0.3333, 0.6667, 0.4259], ["C", 0.3333, 0.1667, 0.4259], ["C", 0.5, 0.5, 0.4259], ["C", 0.6667, 0.8333, 0.4259], ["C", 0.5, 1.0, 0.4259], ["C", 0.6667, 0.3333, 0.4259], ["C", 0.8333, 0.6667, 0.4259], ["C", 0.8333, 0.1667, 0.4259], ["Si", 1.0, 0.5, 0.3839], ["Si", 0.1667, 0.8333, 0.3839], ["Si", 0.0, 0.0, 0.3839], ["Si", 0.1667, 0.3333, 0.3839], ["Si", 0.3333, 0.6667, 0.3839], ["Si", 0.3333, 0.1667, 0.3839], ["Si", 0.5, 0.5, 0.3839], ["Si", 0.6667, 0.8333, 0.3839], ["Si", 0.5, 1.0, 0.3839], ["Si", 0.6667, 0.3333, 0.3839], ["Si", 0.8333, 0.6667, 0.3839], ["Si", 0.8333, 0.1667, 0.3839], ["C", 0.1667, 0.6667, 0.37], ["C", 0.3333, 0.0, 0.37], ["C", 0.1667, 0.1667, 0.37], ["C", 0.3333, 0.5, 0.37], ["C", 0.5, 0.8333, 0.37], ["C", 0.5, 0.3333, 0.37], ["C", 0.6667, 0.6667, 0.37], ["C", 0.8333, 0.0, 0.37], ["C", 0.6667, 0.1667, 0.37], ["C", 0.8333, 0.5, 0.37], ["C", 0.0, 0.8333, 0.37], ["C", 0.0, 0.3333, 0.37], ["H", 0.1667, 0.6667, 0.3463], ["H", 0.3333, 0.0, 0.3463], ["H", 0.1667, 0.1667, 0.3463], ["H", 0.3333, 0.5, 0.3463], ["H", 0.5, 0.8333, 0.3463], ["H", 0.5, 0.3333, 0.3463], ["H", 0.6667, 0.6667, 0.3463], ["H", 0.8333, 0.0, 0.3463], ["H", 0.6667, 0.1667, 0.3463], ["H", 0.8333, 0.5, 0.3463], ["H", 0.0, 0.8333, 0.3463], ["H", 0.0, 0.3333, 0.3463], ["Si", 0.005, 0.5077, 0.9974], ["Si", 0.1697, 0.8325, 1.0], ["Si", 0.0035, 0.006, 0.9988], ["Si", 0.1665, 0.3337, 0.0014], ["Si", 0.335, 0.6627, 0.001], ["Si", 0.3294, 0.1675, 0.9983], ["Si", 0.5016, 0.4948, 0.0014], ["Si", 0.6588, 0.8219, 0.998], ["Si", 0.4996, 0.9981, 0.9987], ["Si", 0.6687, 0.3336, 0.9992], ["Si", 0.8343, 0.6684, 0.9983], ["Si", 0.8329, 0.1671, 0.0076], ["C", 0.1697, 0.6666, 0.0142], ["C", 0.3344, 0.0021, 0.0127], ["C", 0.1663, 0.1677, 0.0145], ["C", 0.3346, 0.4979, 0.0147], ["C", 0.5002, 0.8322, 0.0135], ["C", 0.4996, 0.3283, 0.0139], ["C", 0.6676, 0.665, 0.014], ["C", 0.8298, 0.9958, 0.0118], ["C", 0.6655, 0.1653, 0.0142], ["C", 0.8358, 0.5017, 0.0127], ["C", 0.0022, 0.8366, 0.0126], ["C", 0.9995, 0.3365, 0.0136], ["Si", 0.1669, 0.6667, 0.0556], ["Si", 0.3334, 0.0004, 0.055], ["Si", 0.1674, 0.1664, 0.0558], ["Si", 0.3339, 0.4996, 0.0561], ["Si", 0.4996, 0.8327, 0.0553], ["Si", 0.4997, 0.3321, 0.0555], ["Si", 0.6667, 0.6662, 0.0555], ["Si", 0.8322, 0.9981, 0.0559], ["Si", 0.6657, 0.1665, 0.0564], ["Si", 0.8339, 0.5009, 0.0548], ["Si", 0.0008, 0.8341, 0.0549], ["Si", 1.0, 0.3349, 0.0563], ["C", 0.1667, 0.5, 0.0696], ["C", 0.3333, 0.8333, 0.0696], ["C", 0.1667, 1.0, 0.0696], ["C", 0.3333, 0.3333, 0.0696], ["C", 0.5, 0.6667, 0.0696], ["C", 0.5, 0.1667, 0.0696], ["C", 0.6667, 0.5, 0.0696], ["C", 0.8333, 0.8333, 0.0696], ["C", 0.6667, 1.0, 0.0696], ["C", 0.8333, 0.3333, 0.0696], ["C", 0.0, 0.6667, 0.0696], ["C", 0.0, 0.1667, 0.0696], ["Si", 0.1667, 0.5, 0.1115], ["Si", 0.3333, 0.8333, 0.1115], ["Si", 0.1667, 1.0, 0.1115], ["Si", 0.3333, 0.3333, 0.1115], ["Si", 0.5, 0.6667, 0.1115], ["Si", 0.5, 0.1667, 0.1115], ["Si", 0.6667, 0.5, 0.1115], ["Si", 0.8333, 0.8333, 0.1115], ["Si", 0.6667, 1.0, 0.1115], ["Si", 0.8333, 0.3333, 0.1115], ["Si", 0.0, 0.6667, 0.1115], ["Si", 0.0, 0.1667, 0.1115], ["C", 0.1667, 0.6667, 0.1255], ["C", 0.3333, 0.0, 0.1255], ["C", 0.1667, 0.1667, 0.1255], ["C", 0.3333, 0.5, 0.1255], ["C", 0.5, 0.8333, 0.1255], ["C", 0.5, 0.3333, 0.1255], ["C", 0.6667, 0.6667, 0.1255], ["C", 0.8333, 0.0, 0.1255], ["C", 0.6667, 0.1667, 0.1255], ["C", 0.8333, 0.5, 0.1255], ["C", 0.0, 0.8333, 0.1255], ["C", 0.0, 0.3333, 0.1255], ["Si", 0.1667, 0.6667, 0.1673], ["Si", 0.3333, 0.0, 0.1673], ["Si", 0.1667, 0.1667, 0.1673], ["Si", 0.3333, 0.5, 0.1673], ["Si", 0.5, 0.8333, 0.1673], ["Si", 0.5, 0.3333, 0.1673], ["Si", 0.6667, 0.6667, 0.1673], ["Si", 0.8333, 0.0, 0.1673], ["Si", 0.6667, 0.1667, 0.1673], ["Si", 0.8333, 0.5, 0.1673], ["Si", 0.0, 0.8333, 0.1673], ["Si", 0.0, 0.3333, 0.1673], ["C", 1.0, 0.5, 0.1811], ["C", 0.1667, 0.8333, 0.1811], ["C", 0.0, 0.0, 0.1811], ["C", 0.1667, 0.3333, 0.1811], ["C", 0.3333, 0.6667, 0.1811], ["C", 0.3333, 0.1667, 0.1811], ["C", 0.5, 0.5, 0.1811], ["C", 0.6667, 0.8333, 0.1811], ["C", 0.5, 1.0, 0.1811], ["C", 0.6667, 0.3333, 0.1811], ["C", 0.8333, 0.6667, 0.1811], ["C", 0.8333, 0.1667, 0.1811], ["Si", 1.0, 0.5, 0.2231], ["Si", 0.1667, 0.8333, 0.2231], ["Si", 0.0, 0.0, 0.2231], ["Si", 0.1667, 0.3333, 0.2231], ["Si", 0.3333, 0.6667, 0.2231], ["Si", 0.3333, 0.1667, 0.2231], ["Si", 0.5, 0.5, 0.2231], ["Si", 0.6667, 0.8333, 0.2231], ["Si", 0.5, 1.0, 0.2231], ["Si", 0.6667, 0.3333, 0.2231], ["Si", 0.8333, 0.6667, 0.2231], ["Si", 0.8333, 0.1667, 0.2231], ["C", 0.1667, 0.6667, 0.2371], ["C", 0.3333, 0.0, 0.2371], ["C", 0.1667, 0.1667, 0.2371], ["C", 0.3333, 0.5, 0.2371], ["C", 0.5, 0.8333, 0.2371], ["C", 0.5, 0.3333, 0.2371], ["C", 0.6667, 0.6667, 0.2371], ["C", 0.8333, 0.0, 0.2371], ["C", 0.6667, 0.1667, 0.2371], ["C", 0.8333, 0.5, 0.2371], ["C", 0.0, 0.8333, 0.2371], ["C", 0.0, 0.3333, 0.2371], ["H", 0.1667, 0.6667, 0.2608], ["H", 0.3333, 0.0, 0.2608], ["H", 0.1667, 0.1667, 0.2608], ["H", 0.3333, 0.5, 0.2608], ["H", 0.5, 0.8333, 0.2608], ["H", 0.5, 0.3333, 0.2608], ["H", 0.6667, 0.6667, 0.2608], ["H", 0.8333, 0.0, 0.2608], ["H", 0.6667, 0.1667, 0.2608], ["H", 0.8333, 0.5, 0.2608], ["H", 0.0, 0.8333, 0.2608], ["H", 0.0, 0.3333, 0.2608], ["O", 0.0267, 0.5297, 0.9616], ["Hf", 0.0273, 0.7166, 0.6753], ["O", 0.6404, 0.7975, 0.9618], ["O", 0.4657, 0.8616, 0.8482], ["O", 0.5355, 0.9104, 0.7011], ["O", 0.2945, 0.885, 0.9105], ["O", 0.3413, 0.6524, 0.9643], ["Hf", 0.924, 0.0908, 0.8776], ["Ca", 0.8185, 0.7445, 0.8722], ["O", 0.6464, 0.3066, 0.641], ["Hf", 0.5352, 0.7414, 0.8682], ["Hf", 0.1065, 0.2721, 0.7484], ["Ca", 0.4818, 0.3975, 0.8734], ["O", 0.0103, 0.0293, 0.9627], ["O", 0.5941, 0.0915, 0.8966], ["O", 0.4365, 0.7406, 0.9113], ["O", 0.3088, 0.3935, 0.7655], ["O", 0.6957, 0.1996, 0.7902], ["O", 0.8427, 0.1805, 0.6427], ["O", 0.834, 0.66, 0.6435], ["O", 0.7375, 0.9148, 0.8886], ["Ca", 0.2718, 0.3734, 0.8146], ["O", 0.4141, 0.8766, 0.7595], ["Hf", 0.8495, 0.9109, 0.734], ["O", 0.3101, 0.1713, 0.9616], ["O", 0.1781, 0.857, 0.854], ["O", 0.0434, 0.2458, 0.7919], ["Hf", 0.4068, 0.9817, 0.8733], ["Ca", 0.7858, 0.8078, 0.6709], ["O", 0.844, 0.5306, 0.693], ["Ca", 0.721, 0.1704, 0.7418], ["O", 0.2382, 0.1209, 0.8159], ["Hf", 0.4295, 0.3531, 0.7369], ["O", 0.8562, 0.4873, 0.85], ["O", 0.1499, 0.2452, 0.859], ["O", 0.1326, 0.6329, 0.6934], ["O", 0.6542, 0.3679, 0.899], ["Ca", 0.0204, 0.8559, 0.9351], ["Hf", 0.6325, 0.6253, 0.7963], ["Ca", 0.7956, 0.6042, 0.7351], ["Ca", 0.4904, 0.1757, 0.9327], ["O", 0.4999, 0.993, 0.6455], ["O", 0.1139, 0.4996, 0.8458], ["O", 0.9571, 0.9635, 0.8477], ["O", 0.3695, 0.6414, 0.7084], ["O", 0.8406, 0.6768, 0.9626], ["O", 0.2407, 0.293, 0.7112], ["O", 0.7147, 0.9594, 0.7553], ["Hf", 0.1594, 0.2092, 0.9349], ["O", 0.6077, 0.4701, 0.7638], ["O", 0.5198, 0.4424, 0.8215], ["Ca", 0.2557, 0.9406, 0.7428], ["O", 0.5029, 0.4861, 0.9657], ["O", 0.9765, 0.9658, 0.6425], ["O", 0.3751, 0.5389, 0.8604], ["Ca", 0.637, 0.9596, 0.9301], ["Hf", 0.2345, 0.711, 0.935], ["Ca", 0.4526, 0.134, 0.6785], ["Hf", 0.4899, 0.6051, 0.9347], ["O", 0.6618, 0.8637, 0.6426], ["O", 0.8323, 0.7717, 0.7745], ["O", 0.1588, 0.3299, 0.6457], ["O", 0.0649, 0.0368, 0.9026], ["Hf", 0.5071, 0.7767, 0.7386], ["O", 0.9863, 0.5206, 0.6434], ["O", 0.6702, 0.3216, 0.9638], ["Hf", 0.1808, 0.426, 0.8806], ["O", 0.5106, 0.693, 0.7803], ["O", 0.3486, 0.1412, 0.8834], ["O", 0.6975, 0.2063, 0.6926], ["O", 0.536, 0.5155, 0.6433], ["O", 0.6704, 0.7251, 0.7198], ["Hf", 0.6942, 0.0426, 0.6713], ["O", 0.1763, 0.8237, 0.9638], ["O", 0.1293, 0.5695, 0.9015], ["O", 0.849, 0.2053, 0.8563], ["Ca", 0.5096, 0.2466, 0.798], ["O", 0.1705, 0.823, 0.6429], ["Hf", 0.7068, 0.2729, 0.868], ["Ca", 0.8266, 0.4987, 0.9341], ["O", 0.5363, 0.162, 0.8437], ["O", 0.9658, 0.3198, 0.7327], ["Ca", 0.9543, 0.3818, 0.6829], ["O", 0.3231, 0.1725, 0.645], ["Ca", 0.9152, 0.3345, 0.8122], ["Hf", 0.1755, 0.0567, 0.8565], ["O", 0.4162, 0.1729, 0.7474], ["O", 0.2706, 0.9174, 0.6953], ["Ca", 0.568, 0.9475, 0.7992], ["O", 0.6072, 0.6248, 0.899], ["O", 0.9586, 0.8168, 0.7064], ["O", 0.3192, 0.4064, 0.9145], ["O", 0.3391, 0.6643, 0.6442], ["Ca", 0.1198, 0.1307, 0.6727], ["Hf", 0.6789, 0.4665, 0.6651], ["Ca", 0.9938, 0.012, 0.7982], ["O", 0.6643, 0.737, 0.836], ["Ca", 0.3516, 0.4773, 0.6738], ["O", 0.1548, 0.333, 0.9659], ["Hf", 0.0543, 0.6362, 0.866], ["Hf", 0.3384, 0.7794, 0.68], ["O", 0.0487, 0.0591, 0.7494], ["O", 0.5336, 0.3969, 0.6972], ["O", 0.0211, 0.2544, 0.9091], ["O", 0.9573, 0.6841, 0.8989], ["O", 0.5095, 0.0046, 0.963], ["O", 0.8475, 0.0196, 0.6963]]}, "definitions": "The barrier for holes is the channel's valence edge less the insulator's, and that for electrons is the insulator's conduction edge less the channel's. By our own rule, the glass's valence edge passes over one filled level for every 20 anions, which in oxides usually puts it 0.2 to 0.7 eV under the highest, and with nitrogen can put it further. Its conduction edge passes over up to as many empty levels that are spread over fewer than ten atoms.", "run_times": ["r²SCAN and HSE06 on the channel's crystal (8 atoms): 8 s on 16 vCPUs (Intel Xeon).", "melt, quench and vibrations of the glass with PET-MAD, 6 runs (105 atoms): 2,150 to 2,675 s each on 4 vCPUs (AMD EPYC).", "r²SCAN relaxation of the glass in the DFT code, 6 runs (105 atoms): 153 to 1,442 s each on 16 vCPUs (AMD EPYC, Intel Xeon).", "levels of the glass in the DFT code, once with HSE06 and twice with dielectric-dependent PBE0, 6 runs (105 atoms): 426 to 1,017 s each on 16 vCPUs (AMD EPYC, Intel Xeon).", "melt and quench of the insulator on the channel with PET-MAD, 10 runs (275 atoms): 620 to 1,022 s each on 16 vCPUs (AMD EPYC, Intel Xeon).", "r²SCAN relaxation of the stack in the DFT code, 10 runs (371 atoms): 249 to 514 s each on 16 vCPUs (AMD EPYC, Intel Xeon)."]}